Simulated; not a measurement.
{"formula": "Mn23B6", "space_group": "Fm-3m", "property": "a calculation that gave no result", "of": {"calculation": "magnetocrystalline anisotropy", "settings": {"functional": "r2SCAN", "self-consistent": false}}, "method": {"name": "magnetocrystalline anisotropy, for the crystal as relaxed in r²SCAN", "program": "dft"}, "notes": ["The remaining notes are on the crystal's structure and ground state.", "r²SCAN can give a metal moments that are too large, or that the real one lacks, and can choose the wrong order.", "r²SCAN's large moments on Mn made several metals' volumes over 5% too large in our tests."], "caution": "The crystal's structure or ground state is in some doubt; see the notes after the results.", "structure": {"cell": {"a": 10.929}, "sites": [["Mn", "4a", 0, 0, 0], ["Mn", "8c", 0.25, 0.25, 0.25], ["Mn", "32f", 0.382, 0.382, 0.382], ["Mn", "48h", 0, 0.171, 0.171], ["B", "24e", 0.2803, 0, 0]], "relaxed_in": "r²SCAN", "starting_structure": "a calculated one from the Alexandria database"}, "ground_state": {"method": "r²SCAN", "program": "dft", "energy_above_hull_meV_per_atom": 41, "magnetic_order": "ferrimagnetic", "kind_of_order_is_decided_in_this_method": false}, "notes_on_the_results": {"notes": ["The anisotropy is not settled, since the spins' response to spin–orbit coupling comes out unstable. An unstable response may be the method's fault, or the calculated collinear order may be no minimum.", "The remaining notes are on the crystal's structure and ground state.", "The magnetic order is undecided, since the lowest states are too close to rank with confidence.", "A non-collinear magnetic order, of which none was calculated, is likely to be lower.", "In its magnetic order, a distortion strains the crystal by up to 0.8% and shifts atoms by up to 0.07 Å, which is averaged out in the structure that is given."]}, "run_times": {"this_calculation": ["r²SCAN single point with force-theorem magnetic anisotropy, stopped by an error, 2 runs (29 atoms, 5×5×5 k-mesh, spin-polarised): 6.5 to 7.1 min each on 16 vCPUs (AMD EPYC).", "r²SCAN single point with force-theorem magnetic anisotropy, stopped by an error (29 atoms, 5×5×5 k-mesh, spin-polarised): 6.8 min on 32 vCPUs (AMD EPYC).", "Together these used 7.3 vCPU-hours."]}}